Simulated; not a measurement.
{"step": "CH3CCH* → CH2CCH* + H*", "face": "W(110)", "about": "Part of a network of reactions for the thermal atomic layer deposition of W on itself. The slab was cut from the crystal at rev-vdW-DF2's lattice (a = 3.172 Å), and is 6.7 Å thick, with its lowest 50% of atoms held. In rev-vdW-DF2's tests of this slab with Cl, CO and an adatom, a finer k-mesh than the energies' moved an energy of adsorption by up to 0.04 eV (2.1%), a wider cell (where the site was the same) by 0.010 eV (0.5%), and more held layers by 0.02 eV (0.8%), where the percentages are of those energies' mean size.", "method": "Plane-wave PAW DFT in our DFT code. rev-vdW-DF2 made the structures and vibrations, from starts that learned potentials proposed, and r²SCAN+rVV10, optB88-vdW and RPBE are single points on those structures. optB88-vdW is close kin to rev-vdW-DF2, so their agreement shows little, and RPBE has no dispersion, so it binds large fragments too weakly. A star marks what is adsorbed. Each fragment is alone in its cell on a clean face, where a film that grows is crowded and rough. Energies are electronic, with no zero-point energy unless they say so. The slab is W64, with its lowest 32 atoms held, in a cell of 1.14 nm² by 22.5 Å, with a dipole correction. Its k-mesh is 3×3 for structures and 3×3 for energies, which are extrapolated from a Gaussian smearing of 0.2 eV. Each energy had a search for lower electronic states. rev-vdW-DF2's also tested for a magnet, and the other methods have spin only where it found one. Wavenumbers are with the slab held still, so by the reduced mass the stretch of a bond to one of its atoms is too low, by up to about half where that atom is much the lighter. Reactants and products are each at their lowest found, and apart, from runs that aren't among those timed here. Free molecules and solids were relaxed in rev-vdW-DF2 too, in cells and meshes of their own, and each method has one cutoff for them and the slab. Atoms count as bonded within 1.22 times the sum of their covalent radii plus 0.1 Å, and hollows of different stacking aren't told apart.", "search": "The learned potential PET-MAD began 18 scans and 40 guesses with the bonds half made, and refined the lowest, which it also tried at 24 other places. Another learned potential climbed from 32 copies of the lowest tops. DFT tried 1 of the lowest paths, and a lower one may exist. Moves between sites and conformers are taken to be faster than the step. One calculator jumped between all these structures, which is the likely cause of any warning on its trajectory's energy.", "known_errors": ["Against 15 barriers of small molecules on Ru, Rh, Ir and NiAl, derived from measurements (three are those of functionals that match molecular beams, one of them RPBE), the mean absolute error was 0.41 eV (46% of the mean size) in rev-vdW-DF2, 0.50 (55%) in r²SCAN+rVV10, 0.35 (39%) in optB88-vdW and 0.16 (18%) in RPBE. On average rev-vdW-DF2 put the 7 from the gas 0.56 eV (77%) too low, the 5 splittings on the surface 0.29 eV (31%) too low and the 3 recombinations 0.28 eV (22%) too high. In rev-vdW-DF2, 29 differences between them of over 0.2 eV (0.87 on average) were 58% off, and 86% had the right sign. So rev-vdW-DF2 missed our pass mark (0.2 eV and 25%, with differences under 50% off and 85% right in sign). RPBE met it. Trends between faces are barely tested. No measured case had a halogen, a precursor or a large ligand, or was on Mo or a silicide.", "A random 162 steps were searched again on PET-MAD alone, about three times as hard and from another seed. In rev-vdW-DF2 its top was over 0.1 eV lower (about 14% of a typical barrier) in 24, and that much higher in 11. Only 10 of the lower ones were converged saddles that lead to the products, and those were at most 0.5 eV lower.", "As a test of the program alone, VASP made r²SCAN+rVV10 single points on the same structures for 1099 steps of smaller fragments without spin. Its barriers differed from our DFT code's by a mean 0.004 eV (0.6% of their mean size), and by at most 0.03."], "outcome": "The top is a saddle that was converged on DFT's forces, with a negative curvature along its mode. DFT relaxations from its two sides gave the structures before and after it. Those could stop at 0.05 eV/Å, so either may be a shelf and no true minimum.", "top_above_the_reactants_eV": {"rev-vdW-DF2": 0.67, "r²SCAN+rVV10": 0.7, "optB88-vdW": 0.76, "RPBE": 0.79, "range": "0.12 eV, 16% of their mean size (0.09 eV without RPBE)"}, "top_above_the_free_molecule_eV": {"rev-vdW-DF2": -3.74, "r²SCAN+rVV10": -4.21, "optB88-vdW": -3.47, "RPBE": -2.74, "range": "1.47 eV, 42% of their mean size (0.74 eV without RPBE)", "signs": "agree"}, "reaction_energy_eV": {"rev-vdW-DF2": 0.09, "r²SCAN+rVV10": 0.03, "optB88-vdW": 0.15, "RPBE": 0.18, "range": "0.15 eV, 133% of their mean size (0.12 eV without RPBE)", "signs": "too near zero to tell"}, "rates": {"about": "By transition-state theory, at kT/h over the highest in free energy of the top and the two sides, with no tunnelling, diffusion or count of equivalent paths. Where two fragments meet, a constant is per site, and is to be multiplied by both coverages. The adsorbate's atoms vibrate harmonically on a rigid slab, with imaginary modes and those under 50 cm⁻¹ raised to that, which understates the entropy of what is loosely bound.", "°C": [200, 300, 400], "forward": {"rev-vdW-DF2_zero_point_change_to_the_top_eV": -0.16, "rev-vdW-DF2_prefactor_over_the_top_at_300_°C_per_s": "3.8e+12", "log10_rate_constant_per_s": {"rev-vdW-DF2": [7.0, 8.0, 8.7], "r²SCAN+rVV10": [6.8, 7.8, 8.6], "optB88-vdW": [6.1, 7.3, 8.1], "RPBE": [5.8, 7.1, 7.9], "range": [1.2, 0.9, 0.8], "range_without_RPBE": [0.9, 0.7, 0.6]}}, "backward": {"rev-vdW-DF2_zero_point_change_to_the_top_eV": -0.01, "rev-vdW-DF2_prefactor_over_the_top_at_300_°C_per_s": "1.0e+13", "log10_rate_constant_per_s": {"rev-vdW-DF2": [6.9, 8.0, 8.8], "r²SCAN+rVV10": [6.0, 7.3, 8.2], "optB88-vdW": [6.6, 7.8, 8.6], "RPBE": [6.7, 7.8, 8.6], "range": [0.9, 0.7, 0.6], "range_without_RPBE": [0.9, 0.7, 0.6]}}, "from_the_gas": {"about": "Of an ideal gas that is trapped at every collision, and then either leaves or takes this step, on 15 sites a nm².", "collisions_per_site_and_s_at_10_Pa": [13000.0, 12000.0, 11000.0], "log10_chance_per_collision": {"rev-vdW-DF2": [0.0, 0.0, 0.0], "r²SCAN+rVV10": [0.0, 0.0, 0.0], "optB88-vdW": [0.0, 0.0, 0.0], "RPBE": [0.0, 0.0, 0.0], "range": [0.0, 0.0, 0.0], "range_without_RPBE": [0.0, 0.0, 0.0]}}}, "in_rev-vdW-DF2": {"apart": {"CH3CCH*": "C to 3 W (×2)", "CH2CCH*": "C to 3 W (×2); C to 1 W", "H*": "H to 3 W"}, "along_the_path": {"before": {"eV_against_the_top_on_the_structures_mesh": -0.68, "parting_C4–H7_Å": 1.1, "bonded": "C to 3 W (×2)"}, "top": {"eV_against_the_top_on_the_structures_mesh": 0.0, "parting_C4–H7_Å": 1.62, "bonded": "C to 3 W (×2); C to 1 W; H to 1 W"}, "after": {"eV_against_the_top_on_the_structures_mesh": -0.49, "parting_C4–H7_Å": 2.51, "bonded": "C to 3 W (×2); C to 1 W; H to 3 W"}}, "at_the_top": {"bonds_to_the_slab_Å": {"C1–W(s)": [2.16, 2.32, 2.35], "C3–W(s)": [2.13, 2.27, 2.34], "C4–W(s)": [2.36], "H7–W(s)": [1.83]}, "own_bonds_Å": {"C1–H2": 1.1, "C1–C3": 1.43, "C3–C4": 1.45, "C4–H5": 1.09, "C4–H6": 1.1}, "bader_charge_e": -1.39, "bader_charges_e": {"C1": -0.64, "H2": 0.07, "C3": -0.64, "C4": -0.11, "H5": 0.05, "H6": 0.05, "H7": -0.17}, "work_function_eV": {"clean": 5.02, "with_it": 4.52}, "d_band_centre_of_the_bonded_atoms_when_clean_eV": 0.0, "largest_move_of_a_slab_atom_Å": 0.1, "wavenumbers_cm-1": "1000i 182 257 285 322 385 405 459 582 784 804 897 1001 1019 1070 1324 1398 1695 2953 2983 3067", "structure_Å": "C1 0.00 0.00 1.57; H2 0.37 -0.28 2.57; C3 -1.13 0.88 1.52; C4 -2.12 1.45 2.41; H5 -1.89 2.40 2.91; H6 -2.71 0.75 3.02; H7 -3.48 1.80 1.59; W(s) -1.50 -0.90 0.05; W(s) 1.27 -0.86 0.05; W(s) 0.36 1.76 0.05; W(s) -2.45 1.74 0.09"}}, "notes": ["No barrier was sought between the gas and its adsorbed state."], "run_times": ["a search for a fragment's poses with the learned potential PET-MAD (71 atoms): 207 s on 16 vCPUs (AMD EPYC).", "a search for a step's saddles with the learned potential PET-MAD (71 atoms): 359 s on 16 vCPUs (AMD EPYC).", "rev-vdW-DF2 search for a saddle and its ends in our DFT code, with the learned potential PET-MAD choosing the steps (71 atoms): 657 s on 16 vCPUs (AMD EPYC).", "rev-vdW-DF2 relaxation of a slab in our DFT code (64 atoms): 78 s on 16 vCPUs (Intel Xeon).", "rev-vdW-DF2 single point on a slab in our DFT code, with a search for lower electronic states, 3 runs (64 to 71 atoms): 35 to 337 s each on 16 vCPUs (AMD EPYC).", "r²SCAN+rVV10 single point on a slab in our DFT code, with a search for lower electronic states, 2 runs (64 to 71 atoms): 157 to 196 s each on 16 vCPUs (AMD EPYC, Intel Xeon).", "optB88-vdW single point on a slab in our DFT code, with a search for lower electronic states, 2 runs (64 to 71 atoms): 65 to 75 s each on 16 vCPUs (AMD EPYC, Intel Xeon).", "RPBE single point on a slab in our DFT code, with a search for lower electronic states, 2 runs (64 to 71 atoms): 36 to 46 s each on 16 vCPUs (AMD EPYC).", "searches for saddles and their ends with a learned potential, and not DFT (71 atoms): 21 s on one shared H100.", "rev-vdW-DF2 force constants of an adsorbate by finite differences in our DFT code, 2 runs (71 atoms): 1,504 to 1,714 s each on 16 vCPUs (Intel Xeon)."]}